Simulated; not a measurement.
{"subject": "Segregation of Al in place of Ti to the (101) twin boundary of TiSi2 (C54)", "series": ["Guests in place of Ti at the (101) twin boundary of TiSi2 (C54), in which the guest changes", "Al in place of Ti at the grain boundaries of TiSi2 (C54), in which the boundary changes"], "method": "Plane-wave PAW r²SCAN, at a cutoff of 360 eV, with no spin–orbit coupling, zero-point energy or entropy. The periodic cell has 168 sites and one guest for every 0.80 nm² of the boundary, 9.6 Å from its images. Its size is fixed, and its second boundary, whose atoms are held, is 14.5 Å away. The learned potential PET-MAD proposed forms at the boundary from 20 starts. r²SCAN relaxed 2 of those forms, mostly the likeliest to be lowest. The perfect crystal, in a cell of 96 sites, was searched likewise. Throughout, the perfect crystal included, the guest replaces one Ti atom. It may prefer another sort of site, which isn't compared here. A guest beside a vacancy wasn't tried, and a large one may lie lower there. Relaxations ran to 0.015 eV/Å, looser than the program's default, on 6 k-points with a Gaussian smearing of 0.25 eV. Each energy is a single point on 24 k-points, at a smearing of 0.15 eV, with a search for lower electronic states, extrapolated to no smearing. In those the program solves a few k-points and interpolates to the rest, which isn't its default, and the search's trials take a coarser mesh. The other cells' meshes are about as dense. The other methods are such single points on r²SCAN's lowest structures, scaled to their own volume of TiSi2: PBEsol (330 eV, lengths × 0.996) and RPBE (330 eV, lengths × 1.0114). Neighbours are an element's atoms up to 1.25 times as far as its nearest. A segregation energy is a form's energy less that of the guest's lowest form in the perfect crystal, so a negative one means that the boundary binds it. Whether the guest would dissolve or precipitate isn't tested.", "known_errors": "In our tests on 6 cases in conducting compounds, twice the area moved the lowest segregation energy by 0.03 eV on average (3% of the mean size, and at most 0.05 eV), and the change in the work of separation by 0.02 eV on average (2% of the mean size, and at most 0.03 eV). Harder searches on other potentials found a form over 0.05 eV lower, in the bulk or at the boundary, in 1 of 20 random cases, and on the faces in 1 of 20. The wider cells were of NiAl, RuAl and TiN, the searches were in those, ZrN and TaN, and neither had a silicide or an antisite.", "lab_check": "Too few measurements could be compared to pass or fail our segregation energies in conducting compounds. Against the only one, a loosely measured free energy in NiAl, r²SCAN bound the guest too strongly, by 438% of the measured size.", "clean_boundary": {"method": "r²SCAN", "crystal": "C54", "disorientation_deg": 58.59, "energy_J_m2": 0.306, "excess_volume_A": -0.12, "work_of_separation_J_m2": 3.55, "roomiest_hole_radius_A": 1.76, "roomiest_hole_radius_in_the_bulk_A": 1.74, "repeat_in_coincidence_cells": 1, "found_by": "A search of 928 trials on interatomic potentials, ranked by the learned PET-MAD, varied the grains' slide, the boundary's number of atoms and its repeat, at the crystal's composition. r²SCAN relaxed the lowest candidates, and this is the lowest of those that ended soundly, or the simplest that ties with it."}, "in_the_perfect_crystal": [{"form": "in place of Ti", "r²SCAN": {"site_without_the_guest": {"neighbours": "10 Si at a mean 2.67 Å and 4 Ti at a mean 3.19 Å", "Voronoi_volume_A3": 14.0}, "guest_to_neighbours_A": {"Si": [2.6, 2.6, 2.6, 2.6, 2.83, 2.83, 2.83, 2.83, 2.88, 2.89], "Ti": [3.18, 3.18, 3.18, 3.19]}, "guest_Voronoi_volume_A3": 15.1, "largest_move_of_the_host_A": 0.11, "guest_Bader_charge_e": 1.82}}], "at_the_boundary": [{"form": "in place of Ti, 2.0 Å from the plane (the roomiest site)", "such_places_per_nm2": 9.95, "r²SCAN": {"site_without_the_guest": {"neighbours": "10 Si at a mean 2.67 Å and 4 Ti at a mean 3.19 Å", "Voronoi_volume_A3": 14.1}, "guest_to_neighbours_A": {"Si": [2.53, 2.57, 2.58, 2.67, 2.73, 2.75, 2.77, 2.84, 2.85, 2.91], "Ti": [3.1, 3.18, 3.2, 3.22]}, "guest_Voronoi_volume_A3": 14.7, "largest_move_of_the_host_A": 0.11, "guest_Bader_charge_e": 1.87, "segregation_energy_eV": -0.22}}, {"form": "in place of Ti, on the plane (the tightest site)", "such_places_per_nm2": 4.98, "r²SCAN": {"site_without_the_guest": {"neighbours": "10 Si at a mean 2.63 Å and 4 Ti at a mean 3.15 Å", "Voronoi_volume_A3": 13.5}, "guest_to_neighbours_A": {"Si": [2.5, 2.57, 2.57, 2.61, 2.72, 2.75, 2.75, 2.76, 2.76, 2.91], "Ti": [3.06, 3.14, 3.15, 3.22]}, "guest_Voronoi_volume_A3": 14.2, "largest_move_of_the_host_A": 0.17, "guest_Bader_charge_e": 1.99, "segregation_energy_eV": 0.17}}], "lowest_form": {"segregation_energy_eV": {"r²SCAN": -0.22, "PBEsol": -0.21, "RPBE": -0.22}, "agreement": "The methods agree on the sign. In r²SCAN, PBEsol and RPBE the boundary binds the guest. They span 0.01 eV, or 5% of the largest."}, "cohesion": {"method": "The cell is parted at the weakest cut that was found for the clean boundary (others may be as weak) by 13 Å of vacuum, with a dipole correction, and relaxed. The change in the work of separation is the guest's energy on the faces less that in its lowest form at the boundary (Rice and Wang's measure), so a positive one strengthens it and a negative one embrittles it. This is ideal brittle parting, with no plasticity, and it matters only as far as the guest gathers there. r²SCAN relaxed 3 of the potential's forms on the faces.", "lab_check": "Too few measurements could be compared to pass or fail our changes to cohesion in conducting compounds. r²SCAN had the right sign for 0 of 2 guests that mechanical tests find to strengthen NiAl's boundaries, or for 2 of 2 with the guest left where the cut finds it. No other compound was checked.", "doubts": ["Some of these results are doubtful; see the notes after them."], "with_the_guest_in_its_lowest_form_on_or_just_under_either_face": {"form": "in place of Ti, in the outermost plane of a face that ends in Si and Ti", "r²SCAN": {"site_without_the_guest": {"neighbours": "7 Si at a mean 2.59 Å and 3 Ti at a mean 3.14 Å"}, "guest_off_that_site_A": 0.33, "guest_to_neighbours_A": {"Si": [2.55, 2.59, 2.61, 2.65, 2.7, 2.76, 3.07], "Ti": [2.89, 2.91, 3.37]}, "largest_move_of_the_host_A": 0.6, "guest_Bader_charge_e": 1.47, "change_in_work_function_eV": -0.03, "segregation_energy_eV": -1.78}, "change_in_work_of_separation_eV_per_guest": {"r²SCAN": -1.56, "PBEsol": -1.5, "RPBE": -1.42}, "at_this_coverage": {"r²SCAN": {"J_m2": -0.31, "percent_of_the_clean_work": -8.8}}, "agreement": "The methods agree on the sign. In r²SCAN, PBEsol and RPBE it lowers the work of separation of the boundary. They span 0.14 eV, or 9% of the largest."}, "with_the_guest_left_where_that_cut_finds_it": "the same form", "notes_on_the_results": {"doubts": ["The host's moves on the faces count from a stored cell, which moves by up to 0.6 Å with no guest.", "In r²SCAN, on the faces, the cell without the guest is magnetic, which may be an artefact."]}}, "structure": {"about": "The lowest form at the boundary, relaxed in r²SCAN, in Å, from the guest outwards. The boundary is normal to z.", "cell": [[8.228, 4.885, 0.0], [-8.228, 4.885, 0.0], [0.0, 0.0, 28.94]], "atoms": "Al 0.00 0.00 0.00; Si -0.83 -1.29 -2.01; Si 0.74 -2.46 0.10; Si 0.71 2.47 0.15; Si -0.68 1.43 2.15; Si 1.36 1.17 -2.06; Si -1.43 1.23 -2.01; Si -1.46 -0.93 2.17; Si 1.38 -1.15 2.21; Si 2.85 -0.01 0.08; Si -2.91 0.02 0.12; Ti 2.02 -1.28 -1.97; Ti -2.07 -2.41 0.16; Ti -2.06 2.44 0.17; Ti 2.03 1.28 2.15; Si -0.67 -3.36 2.15; Si 0.67 -0.12 -4.07; Si 3.34 2.44 0.08; Si 3.35 -2.44 0.09; Si -3.43 -1.27 -1.98; Ti -0.06 0.02 4.16; Si -0.76 3.64 -1.95; Si -3.51 1.29 2.17; Si -1.36 -3.71 -1.95; Si 1.28 -3.73 -1.99; Ti -2.10 -0.10 -4.03; Si 1.40 3.74 2.17; Ti 2.01 3.59 -1.98; Ti 2.03 -3.57 2.15; Ti -0.04 2.33 -4.02; Ti 4.09 1.16 -1.98; Si -1.47 3.92 2.16; Ti 4.06 -1.16 2.15; Ti -4.17 1.16 -1.98; Ti -0.03 -2.56 -4.03; Ti -4.17 -1.15 2.15; Si 0.69 2.46 4.19; Si 0.69 -2.42 4.23; Si 2.75 0.02 4.23; Si -2.84 0.02 4.21; Ti -2.10 -2.43 4.16; Si 3.35 -0.12 -4.06; Ti -2.10 2.46 4.16; Si 4.70 1.29 2.16; Si 4.80 -1.29 -1.98; Si 5.41 0.02 0.12; Si 2.75 2.33 -4.06; Si -2.82 2.34 -4.05; Si -5.49 0.00 0.09; Si 2.74 -2.56 -4.05; Si -2.81 -2.55 -4.05; Si 3.34 -2.42 4.23; Si 3.34 2.46 4.23; Si -0.76 1.07 -6.12; Si -4.88 -0.12 -4.06; Si -1.36 -1.38 -6.12; Si 1.31 -1.39 -6.13; Si -0.78 -1.24 6.27; Si -1.37 1.20 6.27; Si 1.29 1.17 6.29; Ti 2.02 1.05 -6.14; Ti 2.02 -1.27 6.30; Si 5.39 0.02 4.20; Si -5.48 0.02 4.22; Si -3.43 1.05 -6.12; Si 1.30 3.49 -6.13; Si -1.37 3.51 -6.11; Si -0.77 -3.82 -6.12; Si -0.77 3.64 6.25; Si -3.44 -1.27 6.29; Ti 6.13 -0.11 -4.03; Si -1.37 -3.69 6.26; Si 1.30 -3.71 6.29; Ti 4.08 -1.39 -6.14; Ti 2.01 3.62 6.28; Ti -4.15 -1.39 -6.14; Ti 4.07 1.18 6.29; Ti -4.16 1.18 6.29; Si 4.80 1.05 -6.12; Si 4.80 -1.27 6.29; Ti 8.17 0.01 0.17; Ti -0.04 -0.21 -8.19; Si 0.68 -0.09 8.36; Si 0.68 2.23 -8.19; Si -7.55 -0.11 -4.06; Ti -2.10 -0.09 8.34; Si 0.68 -2.65 -8.19; Ti -0.04 2.35 8.34; Si -2.82 -0.21 -8.19; Si 2.75 -0.24 -8.22; Ti -0.04 -2.54 8.34; Ti -2.10 2.23 -8.19; Ti -6.21 1.05 -6.14; Ti -2.10 -2.65 -8.19; Si 3.35 -0.11 8.37; Si 2.74 2.33 8.36; Si -2.82 2.35 8.36; Si 3.34 2.20 -8.22; Ti 8.17 0.02 4.12; Si 2.74 -2.55 8.37; Si -2.82 -2.54 8.36; Si 3.34 -2.68 -8.22; Ti -0.04 4.67 -8.19; Si -4.88 -0.11 8.36; Si 5.41 -0.21 -8.19; Si -5.48 -0.24 -8.22; Ti 6.13 -0.09 8.34; Si -1.36 0.96 -10.25; Si -0.77 -1.48 -10.25; Si 1.28 0.95 -10.28; Si -0.76 1.08 10.42; Si 1.30 -1.38 10.43; Si -1.38 -1.36 10.42; Ti 2.03 -1.49 -10.34; Ti 2.02 1.06 10.45; Si -0.77 3.40 -10.25; Si -3.42 -1.50 -10.28; Si -3.44 1.06 10.43; Si -1.37 -3.93 -10.25; Ti 2.03 3.39 -10.34; Si 1.30 3.51 10.43; Si 1.28 -3.94 -10.28; Si -1.38 3.52 10.42; Si -0.76 -3.81 10.42; Ti 4.07 0.95 -10.34; Ti -4.16 0.95 -10.34; Si -7.55 -0.10 8.36; Ti 4.07 -1.38 10.45; Ti -4.16 -1.38 10.45; Si 4.81 -1.50 -10.28; Si 4.79 1.06 10.43; Ti -6.21 1.06 10.45; Si 0.58 -0.32 -12.32; Ti -2.08 -0.32 -12.32; Ti -0.06 2.12 -12.32; Ti -0.04 -0.20 12.50; Ti -0.06 -2.76 -12.32; Si 0.68 2.24 12.50; Si 2.65 1.91 -12.32; Si -2.72 2.12 -12.32; Si 0.68 -2.65 12.50; Si 3.45 -0.53 -12.32; Si -2.82 -0.20 12.50; Si 2.75 -0.23 12.53; Ti -2.10 2.24 12.50; Si -2.72 -2.76 -12.32; Si 2.65 -2.97 -12.32; Ti -2.10 -2.65 12.50; Si 3.34 2.21 12.53; Si -4.78 -0.53 -12.32; Si 3.34 -2.67 12.53; Ti -0.04 4.68 12.50; Si 5.41 -0.20 12.50; Si -5.48 -0.23 12.53; Ti 6.15 -0.32 -12.32; Si 1.28 0.95 -14.35; Si -0.77 -1.48 -14.38; Si -1.37 0.96 -14.38; Si -7.65 -0.32 -12.32; Ti 2.03 -1.49 -14.29; Si -0.77 3.40 -14.38; Si -3.42 -1.50 -14.35; Ti 2.03 3.39 -14.29; Ti 4.07 0.95 -14.29; Ti -4.16 0.95 -14.29; Si 1.28 -3.94 -14.35; Si -1.37 -3.92 -14.38; Si 4.81 -1.50 -14.35"}, "run_times": ["relaxations with the learned potential PET-MAD, which propose the guest's sites, 3 runs (96 to 168 atoms): 46 to 262 s each on 16 vCPUs (AMD EPYC, Intel Xeon).", "r²SCAN relaxation, 6 runs (96 to 168 atoms): 70 to 765 s each on 8 vCPUs (AMD EPYC, Intel Xeon).", "r²SCAN single point, with a search for lower electronic states, in the DFT code, 2 runs (96 atoms): 284 to 335 s each on 8 vCPUs (AMD EPYC).", "PBEsol stresses of the perfect crystal, for its lattice, in the DFT code (6 atoms): 76 s on 16 vCPUs (AMD EPYC).", "PBEsol single point, with a search for lower electronic states, in the DFT code, 2 runs (96 atoms): 154 to 220 s each on 8 vCPUs (AMD EPYC).", "RPBE stresses of the perfect crystal, for its lattice, in the DFT code (6 atoms): 59 s on 16 vCPUs (AMD EPYC).", "RPBE single point, with a search for lower electronic states, in the DFT code, 2 runs (96 atoms): 143 to 164 s each on 8 vCPUs (AMD EPYC, Intel Xeon).", "r²SCAN single point, with a search for lower electronic states, in the DFT code, 2 runs (168 atoms): 30 to 74 s each on one H200.", "r²SCAN single point, with a search for lower electronic states, in the DFT code, 2 runs (168 atoms): 471 to 721 s each on 16 vCPUs (Intel Xeon).", "PBEsol single point, with a search for lower electronic states, in the DFT code (168 atoms): 603 s on 16 vCPUs (Intel Xeon).", "PBEsol single point, with a search for lower electronic states, in the DFT code, 2 runs (168 atoms): 18 to 33 s each on one H200.", "RPBE single point, with a search for lower electronic states, in the DFT code, 2 runs (168 atoms): 222 to 246 s each on 16 vCPUs (AMD EPYC).", "r²SCAN relaxation, in which at least one calculation stopped for want of memory, 7 runs: 209 to 1,121 s each on 8 vCPUs (AMD EPYC, Intel Xeon).", "r²SCAN relaxation, 5 runs (168 atoms): 676 to 1,365 s each on 16 vCPUs (AMD EPYC).", "r²SCAN relaxation, 2 runs (168 atoms): 32 to 46 s each on one H100.", "r²SCAN single point, with a search for lower electronic states, in the DFT code (168 atoms): 71 s on one H100.", "PBEsol single point, with a search for lower electronic states, in the DFT code (168 atoms): 32 s on one H100.", "RPBE single point, with a search for lower electronic states, in the DFT code (168 atoms): 27 s on one H100.", "RPBE single point, with a search for lower electronic states, in the DFT code (168 atoms): 27 s on one H200."]}